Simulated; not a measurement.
{"material": "anatase TiO₂ with 1 In for Ti and 1 interstitial Li in 16 formula units, in the lowest arrangement found, stress-free", "wanted": "its permittivity, soft modes and gap, as a capacitor's dielectric", "series": ["anatase TiO₂ with 1 M for Ti and 1 interstitial Li in 16 formula units, in the lowest arrangement found, stress-free: M changes", "anatase TiO₂ with n times 1 In for Ti and 1 interstitial Li, in the lowest arrangement found, stress-free: the share changes", "anatase TiO₂ with 1 In for Ti in 16 formula units, made neutral, in the lowest arrangement found, stress-free: what makes it neutral changes"], "method": "Plane-wave PAW DFT in VASP 6.6.1 (a patched build, r10), at 0 K and without spin, in a neutral periodic cell, Ti₁₅InLiO₃₂. It has a cutoff of 600 eV, mostly the GW potentials, a correction for Pulay stress, and 4 k-points, moved a quarter of a step off Γ. The learned potential PET-MAD relaxed all 6 distinct arrangements of the added and missing atoms. It then searched for distortions from 190 shaken starts, and PBEsol relaxed its lowest 6 minima and went on from the lowest. The arrangements had two searches, of which the second and longer favoured symmetric ones, and replaced the first only if PBEsol put it 3 meV per formula unit lower. Each functional relaxed the atoms and the lattice itself, and went on downhill wherever a vibration at Γ was unstable, alone or with a strain, whose stiffness was taken from the learned potential. So only distortions with this cell's period were tried. Force constants are by central differences: along all 144 directions in PBEsol, and along the soft and polar ones (25 in r²SCAN+rVV10 and 27 in the LDA) in the others, with PBEsol's between the rest. Optical permittivities and Born charges are by perturbation theory, which VASP doesn't have for meta-GGAs. So each permittivity that is labelled r²SCAN+rVV10 has that functional's structure and forces, but PBEsol's optical part and Born charges on that structure. For fields of 1 MV/cm, the atoms are relaxed at fixed strain under the field's forces on their zero-field Born charges, with the symmetry that the field leaves. Gaps are on a finer mesh through Γ. A hybrid's is for the r²SCAN+rVV10 structure, as PBEsol's gap there plus the hybrid's change from it on a coarse mesh. The dielectric-dependent hybrid is PBE0 with its share of exact exchange set to 1 over PBEsol's mean optical permittivity there.", "definitions": "Permittivities are relative and at fixed strain, for one domain with classical ions at 0 K, and have no part from moving walls, hopping defects or carriers. a, b and c are the conventional axes of the ideal anatase structure, as this cell deforms them. Where it shears them, values along a, b and c are along the three perpendicular directions that lie nearest to them. A mean is a third of the trace. A numerical range is for every force constant being 0.1 eV/Å² stiffer or softer, and a permittivity is given as over a value where a direction that carries a dipole is too flat to resolve. The permittivity between two fields is the change in electric displacement over the change in field, each applied to the relaxed cell. An axis's soft mode is the lowest transverse vibration that gives at least a tenth of the ions' permittivity along it, or else the one that gives most. Where several give about a tenth, a slight change in the forces can change which that is. A negative frequency is an imaginary one. A polar distortion is one that allows a polarisation which the ions on their ideal sites wouldn't, and may be only a dopant's off-centring. Shifts are from the nearest ideal sites, less the anions' mean shift. Their polarisation has no part from the electrons, and includes that of the atoms that move around a dopant or vacancy, which isn't ferroelectricity. Space groups hold within 0.012 Å, and coordinations are Hoppe's effective ones. A cell's framework is the bonds of the cations on Ti's sites, up to 1.3 times each one's mean length. The cell counts as its phase while it keeps most of the ideal framework's bonds, gains few others, and keeps roughly its shape, so it may be tilted, distorted, or rebuilt around a dopant.", "known_errors": ["Against measurements, where the first method is judged by marks that were set beforehand. In these checks alone, a cell with any polar distortion counts as having a 1/ε of 0, since none of the measured crystals is ferroelectric.", "1/ε of rutile, anatase, SnO₂ and GeO₂ at room temperature, in r²SCAN+rVV10, PBEsol and the LDA: 7 values are off by a mean 27%, 31% and 21%, or with signs −23%, −31% and −19% (mark 20%). That misses.", "1/ε of rutile, titanates and BaZrO₃ under 50 K, in r²SCAN+rVV10, PBEsol and the LDA: 6 values are off by a mean 32%, 49% and 31%, or with signs −27%, −49% and −2.7% (mark 20%). That misses.", "1/ε between undoped oxides or their axes, in r²SCAN+rVV10, PBEsol and the LDA: 20 changes are off by 23%, 24% and 26% of their mean size (mark 50%); the sign is right in 20, 20 and 20 of 20 (mark 80%). That passes. Scored again afterwards, with each polar cell's own permittivity: 20 changes are off by 24%, 26% and 26% of their mean size; the sign is right in 20, 19 and 20 of 20.", "1/ε with doping or alloying, in rutile, perovskites and MgO, where Al in rutile has only a sign, in r²SCAN+rVV10, PBEsol and the LDA: 7 changes are off by 132%, 122% and 136% of their mean size (mark 50%); the sign is right in 8, 5 and 7 of 10 (mark 80%). That misses. Scored again afterwards, with each polar cell's own permittivity: 7 changes are off by 62%, 72% and 63% of their mean size; the sign is right in 8, 6 and 7 of 10.", "SrTiO₃'s permittivity between ±1 MV/cm at room temperature, from a fit that is probably extrapolated, and which of two directions in rutile a field lowers more, in r²SCAN+rVV10, PBEsol and the LDA: 1 value is off by 39%, 54% and 17%, or with signs 39%, 54% and 17% (mark 30%); the sign is right in 1, 1 and 1 of 1 (mark 100%). That misses.", "Undoped oxides' soft modes at room temperature, in r²SCAN+rVV10, PBEsol and the LDA: 11 values are off by a mean 17%, 27% and 15%, or with signs −14%, −27% and −9% (mark 15%). That misses.", "Undoped oxides' lattice constants at room temperature, in r²SCAN+rVV10, PBEsol and the LDA: 12 values are off by a mean 0.2%, 0.3% and 1.2%, or with signs −0.2%, −0.3% and −1.2% (mark 0.5%). That passes.", "Undoped oxides' optical permittivity, which for the first method is PBEsol's on its structure, in r²SCAN+rVV10, PBEsol and the LDA: 7 values are off by a mean 15%, 16% and 15%, or with signs 15%, 16% and 15% (mark 10%). That misses.", "Undoped oxides' gaps, mostly optical ones, in HSE06, the dielectric-dependent hybrid, r²SCAN+rVV10, PBEsol and the LDA: 18 values are off by a mean 8%, 6%, 29%, 42% and 40%, or with signs −2.6%, 3.0%, −29%, −42% and −40% (mark 10%); 11 changes are off by 38%, 20%, 38%, 48% and 43% of their mean size (mark 50%); the sign is right in 10, 11, 10, 9 and 10 of 11 (mark 80%). That passes.", "A ferroelectric cell's permittivity is that of one frozen domain. So a dopant or strain that makes it more polar can lower it here, and yet raise it at room temperature, by bringing the Curie point nearer. No such permittivity has a check against measurements.", "A finer k-mesh moved a soft mode's force constant by up to 0.1 eV/Å² in rutile, anatase and SrTiO₃, which is about 3% of a permittivity of 100, and 30% of one of 1,000. Equivalent axes can differ by as much. Four cases were repeated whole on finer meshes, which moved their gaps by under 1%.", "In the first 63 repeats in Quantum ESPRESSO, with other potentials, PBEsol's 1/ε differed by a median 3%. Soft crystals differed more: KTaO₃'s permittivity was about 330 here and 2,500 there, and BaO's 109 and 75.", "A doped cell is one arrangement, and not an average over them. So the arrangement, and the cell's shape, can decide the sign of a change, and of a trend with the share.", "The learned potential slightly favours polar forms. Of the first 135 cells that were searched again from another seed, two ended lower, by 1 and 4 meV per formula unit. "], "doubts": ["Some of these results are doubtful; see the notes after them."], "optical_permittivity_along_a_b_c": {"PBEsol": [6.56, 6.51, 6.02]}, "along b (the most polarisable axis in PBEsol)": {"static_permittivity's_numerical_range": {"PBEsol": [88.8, 99.8]}, "permittivity_between_fields_of_±1_MV_per_cm": {"PBEsol": 90.4}, "polarisation_gained_in_each_field_uC_per_cm2": {"PBEsol": [9.79, 6.05]}, "energy_stored_in_each_field_J_per_cm3": {"PBEsol": [2.93, 2.83]}}, "its_share_of_the_ions'_permittivity": {"PBEsol": [0.13, 0.15, 0.14]}, "the_cell's_lowest_and_highest_optical_vibration_per_cm": {"PBEsol": [60, 813]}, "gap_eV": {"PBEsol": 2.07, "HSE06": 3.59, "dielectric-dependent hybrid": 3.46}, "dielectric-dependent_hybrid's_share_of_exact_exchange": 0.156, "space_group": {"r²SCAN+rVV10": "Pm, with a polar distortion", "PBEsol": "P1, with a polar distortion", "LDA": "Pmm2, with a polar distortion"}, "a_b_c_A": {"PBEsol": [3.795, 3.811, 9.606]}, "angles_deg": {"PBEsol": [90.0, 90.0, 90.0]}, "volume_per_formula_unit_A3": {"PBEsol": 34.74}, "polarisation_of_the_ions'_shifts_by_formal_charges_uC_per_cm2": {"PBEsol": 1.9}, "changes": {"from": "anatase TiO₂, stress-free", "the permittivity between fields of ±1 MV/cm along the most polarisable axis": {"PBEsol": 27.8, "methods_agree_on_the_sign": "yes"}, "the gap, in eV": {"PBEsol": -0.07, "HSE06": -0.1, "dielectric-dependent hybrid": -0.04, "methods_agree_on_the_sign": "yes"}}, "notes_on_the_results": {"doubts": ["In r²SCAN+rVV10 a vibration that carries a dipole is so soft that the static permittivity along b (the most polarisable axis in PBEsol) is uncertain by more than 20%.", "The functionals differ more than twofold on the static permittivity along b (the most polarisable axis in PBEsol).", "The functionals end in different space groups, which adds to their differences.", "In PBEsol a field of 1 MV/cm seems to switch the cell to another polarisation or form, which may even lie slightly lower, so the permittivity between the fields includes that jump, and may not be reversible.", "In r²SCAN+rVV10, PBEsol and the LDA the cell is polar, so its permittivity may be a frozen ferroelectric's, and far from that at room temperature."]}, "run_times": ["a search with the learned potential PET-MAD (49 atoms): 411 s on 16 vCPUs (AMD EPYC).", "a search with the learned potential PET-MAD (49 atoms): 435 s on 32 vCPUs (AMD EPYC).", "PBEsol relaxation in VASP, 7 runs (49 atoms): 272 to 952 s each on 32 vCPUs (AMD EPYC, Intel Xeon).", "PBEsol forces on displaced atoms in VASP, 12 runs (49 atoms): 1,557 to 4,038 s each on 32 vCPUs (AMD EPYC, Intel Xeon).", "r²SCAN+rVV10 relaxation in VASP, 2 runs (49 atoms): 1,666 to 1,729 s each on 32 vCPUs (AMD EPYC).", "PBEsol permittivity and Born charges by perturbation theory in VASP, 2 runs (49 atoms): 2,512 to 2,515 s each on 32 vCPUs (AMD EPYC, Intel Xeon).", "r²SCAN+rVV10 forces on displaced atoms in VASP, 5 runs (49 atoms): 1,071 to 2,560 s each on 32 vCPUs (AMD EPYC, Intel Xeon).", "r²SCAN+rVV10 relaxation under constant forces in VASP, 2 runs (49 atoms): 1,665 to 2,061 s each on 32 vCPUs (AMD EPYC).", "r²SCAN+rVV10 levels on a fine mesh in VASP (49 atoms): 960 s on 32 vCPUs (Intel Xeon).", "PBEsol relaxation under constant forces in VASP, 2 runs (49 atoms): 395 to 954 s each on 32 vCPUs (AMD EPYC, Intel Xeon).", "PBEsol levels on a fine mesh in VASP, 2 runs (49 atoms): 882 to 981 s each on 32 vCPUs (AMD EPYC).", "LDA relaxation in VASP (49 atoms): 953 s on 32 vCPUs (AMD EPYC).", "LDA forces on displaced atoms in VASP, 3 runs (49 atoms): 279 to 2,031 s each on 32 vCPUs (AMD EPYC).", "LDA permittivity and Born charges by perturbation theory in VASP (49 atoms): 1,976 s on 32 vCPUs (AMD EPYC).", "LDA relaxation under constant forces in VASP (49 atoms): 646 s on 32 vCPUs (Intel Xeon).", "LDA levels on a fine mesh in VASP (49 atoms): 679 s on 32 vCPUs (Intel Xeon).", "HSE06 single point in VASP (49 atoms): 1,729 s on 32 vCPUs (AMD EPYC).", "dielectric-dependent hybrid single point in VASP (49 atoms): 1,259 s on 32 vCPUs (Intel Xeon)."]}